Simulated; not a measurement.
{"formula": "C26H20N2O2S4", "space_group": "P-1", "property": "effective masses", "method": {"name": "r²SCAN+rVV10 without spin–orbit coupling or phonons, as the bare bands' conductivity masses, averaged over each edge's carriers at 300 K", "program": "The DFT code and BoltzTraP2 26.3.1"}, "notes": ["A carrier's mass is the harmonic mean over directions.", "The distance to the next band is the least at one k-point, among the states within 0.1 eV of the edge.", "A density-of-states mass gives the effective density of states at 300 K, and can lie under the conductivity mass where a band isn't parabolic.", "Values are capped at 50 mₑ. A heavier mass is only rough, and the interpolation's noise can make it far too light.", "Coordinates of k are in the reciprocal axes of the conventional cell."], "caution": "The crystal's structure or ground state is in some doubt; see the notes after the results.", "values": {"electron_mass_mₑ": 6.5, "electron_masses_by_direction_mₑ": {"along a": 2.6, "at 14° from c": 14, "normal to the ac plane": "over 50"}, "electron_density_of_states_mass_mₑ": 7.4, "effective_density_of_conduction_states_at_300_K_per_cm3": 5e+20, "conduction_bottom_at": "zone-boundary point k = (0.5, −0.5, 0)", "distance_to_the_next_conduction_band_eV": 1.66, "hole_mass_mₑ": 6.3, "hole_masses_by_direction_mₑ": {"at 5° from a": 3.2, "at 3° from b": 6.3, "normal to the ab plane": "over 50"}, "hole_density_of_states_mass_mₑ": 5.5, "effective_density_of_valence_states_at_300_K_per_cm3": 3.3e+20, "valence_top_at": "zone-boundary point k = (0, 0.5, 0.5)", "distance_to_the_next_valence_band_eV": 0.61}, "structure": {"cell": {"a": 7.295, "b": 7.726, "c": 10.556, "alpha": 70.79, "beta": 77.54, "gamma": 91.35}, "sites": [["C", "2i", 0.0047, 0.4726, 0.0679], ["C", "2i", 0.0622, 0.8827, 0.2409], ["C", "2i", 0.0764, 0.3507, 0.3015], ["C", "2i", 0.0791, 0.9814, 0.9561], ["C", "2i", 0.0893, 0.0305, 0.8123], ["C", "2i", 0.1417, 0.5072, 0.8209], ["C", "2i", 0.2143, 0.847, 0.1565], ["C", "2i", 0.2104, 0.563, 0.5682], ["C", "2i", 0.2283, 0.8955, 0.0116], ["C", "2i", 0.2469, -0.0076, 0.7273], ["C", "2i", 0.3732, 0.7138, 0.5003], ["C", "2i", 0.3839, 0.8615, 0.9225], ["C", "2i", 0.3924, 0.9089, 0.7825], ["H", "2i", 0.0521, 0.847, 0.3508], ["H", "2i", 0.1157, 0.5723, 0.5001], ["H", "2i", 0.2543, 0.0318, 0.6176], ["H", "2i", 0.2597, 0.4263, 0.5937], ["H", "2i", 0.3215, 0.8496, 0.4742], ["H", "2i", 0.3297, 0.7827, 0.1975], ["H", "2i", 0.4506, 0.698, 0.4046], ["H", "2i", 0.4709, 0.7063, 0.5664], ["H", "2i", 0.4985, 0.7974, 0.9643], ["H", "2i", 0.5143, 0.88, 0.7159], ["O", "2i", 0.1399, 0.2812, 0.4016], ["N", "2i", 0.0944, 0.5744, 0.6964], ["S", "2i", 0.1932, 0.3712, 0.1296], ["S", "2i", 0.3399, 0.4154, 0.8401]], "relaxed_in": "r²SCAN+rVV10", "starting_structure": "a measured one from the Crystallography Open Database"}, "ground_state": {"method": "r²SCAN+rVV10", "program": "dft", "energy_above_hull_meV_per_atom": 166, "magnetic_order": "none"}, "notes_on_the_results": {"notes": ["Electrons, whose edge lies at the zone-boundary point k = (0.5, −0.5, 0): 2.62 mₑ along a, 14.0 at 14° from c and 92 normal to the ac plane, with a harmonic mean of 6.47. Their density-of-states mass, with all bands and valleys, is 7.36 mₑ. At the edge's own wavevector, the next band lies 2.01 eV higher. Among the states within 0.1 eV of the edge, that vertical distance falls to about 1.66 eV.", "Holes, whose edge lies at the zone-boundary point k = (0, 0.5, 0.5): 3.25 mₑ at 5° from a, 6.29 at 3° from b and 95 normal to the ab plane, with a harmonic mean of 6.29. Their density-of-states mass, with all bands and valleys, is 5.54 mₑ. At the edge's own wavevector, the next band lies 0.67 eV lower. Among the states within 0.1 eV of the edge, that vertical distance falls to about 0.61 eV.", "The remaining notes are on the crystal's structure and ground state.", "Its volume ends 7% smaller than in the measured structure from which it began. The calculation leaves out thermal and zero-point expansion.", "In our tests on crystals of molecules, so narrow a gap in r²SCAN+rVV10 was typically 25 to 40% narrower than HSE06's, which may itself be too narrow."], "on_the_method": {"known_error": "We have no test on crystals of molecules or on bands as narrow as its electrons' and holes', whose masses depend strongly on the functional, and whose real carriers often hop as small polarons."}}, "run_times": {"this_property": ["r²SCAN+rVV10 single point with band energies, 4 runs (54 atoms, 48 k-points): from 28 s (bands at 61 k-points) to 1.8 min (bands at 320 k-points) on 16 vCPUs (Intel Xeon), summing to 4.4 min.", "BoltzTraP2, band interpolation and Boltzmann transport (54 atoms, 2 bands, 317 irreducible k-points): 2 s on 4 vCPUs (Intel Xeon).", "Together these used 70 vCPU-minutes."]}}